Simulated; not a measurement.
{"formula": "Fe2CuAl2", "space_group": "R-3m", "property": "magnetic ground state among collinear orders", "method": {"name": "r²SCAN", "program": "dft", "known_error": "On metals of V to Ni other than oxides and halides in our tests, it told rightly whether a magnet has a net moment or is an antiferromagnet in 82 of 96, made strong magnets' net moments 14% too large on average, and gave moments to 13 of 22 that have no magnetic order. Its competing phases and elements may have used any of our builds. Put on one zero, their energies agreed within 0.13 meV per atom in nine of ten, but about one magnetic run in fifty ended in another state."}, "notes": ["The moments are spins alone, and a site's is that within a sphere whose radius is about 0.4 of its atom's shortest bond.", "r²SCAN puts the magnetic metals Cr, Fe and Co too low in energy beside many of their compounds, so one that has been made can seem unstable, most of all where that element is among its competing phases.", "Plain r²SCAN's moments in the antiferromagnetic metals that we tested were about right where the measured ones are large, but 1 to 2 μB too high where those are about 2 μB or less. Plain r²SCAN also gives moments, small or large, to many metals that have no magnetic order."], "caution": "Some of these results are doubtful; see the notes after them.", "values": {"magnetic_order": "antiferromagnetic", "kind_of_order_is_decided_in_this_method": true, "net_moment_μB_per_formula_unit": 0.0, "site_moments_μB": {"Fe": [2.48, -2.48]}, "list_of_orders": [{"order": "the ground state's order (spins opposed in none of the Fe–Fe pairs at 2.46 Å and all at 4.34 Å)", "energy_meV_per_magnetic_atom": -75}, {"order": "spins opposed in 1/3 of the Fe–Fe pairs at 2.46 Å and 2/3 at 4.34 Å", "energy_meV_per_magnetic_atom": -0.1}, {"order": "parallel spins", "energy_meV_per_magnetic_atom": 0}, {"order": "spins opposed in 1/3 of the Fe–Fe pairs at 2.46 Å and 1/3 at 4.34 Å", "energy_meV_per_magnetic_atom": 49}, {"order": "spins opposed in all of the Fe–Fe pairs at 2.46 Å and all at 4.34 Å", "energy_meV_per_magnetic_atom": 302}]}, "structure": {"cell": {"a": 4.086, "c": 13.001}, "sites": [["Fe", "6c", 0, 0, 0.193], ["Cu", "3a", 0, 0, 0], ["Al", "6c", 0, 0, 0.3977]], "relaxed_in": "r²SCAN", "starting_structure": "a calculated one from the Alexandria database"}, "ground_state": {"method": "r²SCAN", "program": "dft", "energy_above_hull_meV_per_atom": 43}, "notes_on_the_results": {"notes": ["By their coarse meshes of k-points, the list's energies can be several meV off.", "Spins are parallel out to 4.09 Å, and opposed in all of the Fe–Fe pairs at 4.34 Å and in none at 4.77 Å.", "This is the lowest state found from nine collinear starts. The list's distances and energies, per Fe, are from rougher runs with fewer k-points, on the structure relaxed from parallel spins. With the two compared states relaxed and with the full k-points, this state lies 86 meV per Fe below parallel spins. The list leaves out further states, from +189 up."]}}